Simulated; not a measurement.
{"formula": "RbNpN2", "space_group": "C2/m", "property": "electric field gradients and quadrupole couplings", "method": {"name": "r²SCAN", "program": "dft", "known_error": "In our tests on 74 crystals, none a known magnet or with a U, 83 quadrupole couplings lay typically 10% from the measured ones, but small ones can be far off, and in four salts with nearly degenerate d orbitals Fe's Mössbauer splittings were mostly 1.6 to 3 times too large."}, "notes": ["The gradients are for atoms at rest. Vzz is the tensor's principal value of largest size. A coupling is the size of eQVzz/h, for the isotope's tabulated quadrupole moment Q (Stone, IAEA, INDC(NDS)-0833, 2021).", "Spin–orbit coupling is left out, which can move the gradients at and beside Np. In our tests it moved some heavy elements' by next to nothing, and Bi's in Bi₂Se₃ by over half.", "The gradients are those of the magnetic state, whose order, uneven filling of the orbitals or slight distortion can give a site a gradient or an asymmetry that the structure's symmetry forbids. Where it makes a site's atoms differ, the largest is given. An NQR line leaves out the hyperfine field of that order, which would split it.", "The remaining notes are on the crystal's structure and ground state.", "A partly filled 5f shell has several states in r²SCAN, and a calculation can end in one that is up to 0.1 eV per atom above the lowest, with another gap and another ranking of the magnetic orders. An order of the 5f electrons can distort a crystal far more here than it really does: in our tests it strained a cubic one by 3.5%.", "The ground state's moments on neptunium are the spins alone, without the orbital moments that spin–orbit coupling brings. The real moments on neptunium, and their order, may be quite different, or they may vanish.", "r²SCAN puts the filled 5f levels of neptunium too high and the empty ones too low, so the real gap may be much wider than r²SCAN's.", "With spin–orbit coupling a gap in r²SCAN is usually too narrow, so it needn't be nearer the real one than the gap without.", "r²SCAN can choose the wrong magnetic order, or give one to a crystal that really has none."], "caution": "The crystal's structure or ground state is in some doubt; see the notes after the results.", "structure": {"cell": {"a": 5.905, "b": 3.784, "c": 6.833, "beta": 102.7}, "sites": [["Rb", "2a", 0, 0, 0], ["Np", "2d", 0, 0.5, 0.5], ["N", "4i", 0.2599, 0, 0.6607]], "relaxed_in": "r²SCAN", "starting_structure": "a calculated one from the Alexandria database"}, "values": {"sites": {"Rb": {"Vzz_1e21_V_per_m2": -12.8, "asymmetry": 0.3, "isotope": "87Rb", "quadrupole_coupling_size_MHz": 41.4, "highest_NQR_line_MHz": 21.0}, "Np": {"Vzz_1e21_V_per_m2": null}, "N": {"Vzz_1e21_V_per_m2": -0.74, "asymmetry": 0.59, "Vzz_axis": "at 13° to its shortest bond (to Np)", "isotope": "14N", "quadrupole_coupling_size_MHz": 0.365, "highest_NQR_line_MHz": 0.328}}}, "ground_state": {"method": "r²SCAN", "program": "dft", "energy_above_hull_meV_per_atom": 0, "magnetic_order": "ferromagnetic", "kind_of_order_is_decided_in_this_method": false}, "notes_on_the_results": {"notes": ["In 10²¹ V/m², Vzz comes out as +57.2 (asymmetry 0.00) at Np. That isn't given as a value, since the f shell may be partly filled, and this calculation can't be relied on for which of its orbitals are filled.", "By Löwdin's projections, N's p orbital along the axis of Vzz holds 1.30 electrons, and the two across it 1.36 each on average. These counts move charge from anions to cations, so they compare only between sites with like neighbours, and to about 0.03 electron. In our tests an imbalance of under 0.2 electron followed the gradient poorly.", "The remaining notes are on the crystal's structure and ground state.", "The crystal's relaxation began in space group R-3m with 4 atoms in the primitive cell, and didn't keep that symmetry.", "The magnetic order is undecided, since the lowest states are too close to rank with confidence.", "The gap depends on the order: in r²SCAN and on the same k-points, another state, with opposed spins and no net moment, has a gap that is 0.43 eV wider."]}, "run_times": {"this_property": ["r²SCAN single point with electric field gradients (8 atoms, 288 k-points, spin-polarised): 23 s on 16 vCPUs (Intel Xeon).", "r²SCAN single point (8 atoms, 288 k-points, spin-polarised): 35 s on 16 vCPUs (Intel Xeon).", "Together these used 15 vCPU-minutes."]}}